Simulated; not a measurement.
{"material": "Cu(001) on CaO(001) (rock salt structure)", "family": "metal films on oxides and halides", "design": {"metal": "Cu(001)", "substrate": "CaO(001)"}, "interface": "Cu(001) on CaO(001) (rock salt structure)", "metal_structure": "fcc", "model": "A clean film on a clean face, at 0 K. It is strained to a common cell with at least six of its atoms to a layer, and never to a smaller one or a multiple of that, even where the two lattices match, so it usually meets the face at many different sites. The work of adhesion is the work to part them, or twice the metal's surface energy if that is less. The contact angle follows from it by the Young–Dupré equation.", "method": "r²SCAN+rVV10 with PAW at 450 eV, in the DFT code. The learned potential PET-MAD searched for the face's reconstruction and the film's placing, and DFT relaxed the lowest that it found, with the ceramic's lower half held and the film's outer layers rigid. There is no dipole correction. Each material's crystal and surface energy, and an insulator's band edges, were calculated once beforehand, and aren't among this design's timed runs.", "check_against_measurements": {"summary": "The work of adhesion was compared with published wetting, mostly read at second hand (Harding 1970, Ogino 1973, Li 1992, Gladkikh 2015, and others). Nearly all is of liquid drops, whose works were divided by 0.78, the median ratio of the liquids' measured tensions to the calculated surface energies. On 46 pairs, changes were 0.73 J/m² off, against 0.84 for predicting none, but changes of substrate alone were no better than predicting none, and Fe, Co and Ni on silica came out about 1 J/m² too low. So the least change is supported only for a change of metal. A single contact angle, fitted to all pairs, does better, at 0.60. Pairs that reacted in the laboratory were left out, though some are allowed here, such as Ti on MgO. The angle was not scored, and the height and the barrier are unchecked. Three pairs that were found later, on Y₂O₃ and BaTiO₃, were missed by 0.4 to 0.6 J/m², and leave those figures nearly as they are. Only 16 of the listed crystals were compared, so the rest are unchecked, as are films of Sb, Bi and compounds.", "properties": {"work of adhesion": {"bar": "missed, with an error in a change of 0.73 J/m² where at most 0.45 was allowed, and 73% of signs right where 80% were needed", "least_change_taken_as_resolved": "0.8 J/m²"}}, "failed": {"a work of adhesion's change between two substrates": "an error in a change of 0.68 J/m², against a bar of 0.45 and 0.60 for predicting no change"}}, "work_of_adhesion_J_per_m2": 0.83, "work_to_part_J_per_m2": 0.83, "work_to_part_before_sides_relax_J_per_m2": 1.17, "work_to_part_by_PET_MAD_J_per_m2": 0.53, "given_back_as_sides_relax_J_per_m2": {"film": 0.25, "ceramic": 0.09}, "contact_angle_degrees": 126, "metal_surface_energy_J_per_m2": 2.02, "ceramic_surface_energy_mean_of_both_faces_J_per_m2": 0.93, "first_layer_above_highest_ceramic_atom_angstrom": 2.5, "first_layer_to_nearest_ceramic_atom": {"Cu–Ca": {"least_angstrom": 2.85, "mean_angstrom": 3.03, "film_atoms": 9, "film_atoms_near_the_least": 8, "near_means_within_angstrom": 0.35}, "Cu–O": {"least_angstrom": 2.12, "mean_angstrom": 2.99, "film_atoms": 9, "film_atoms_near_the_least": 2, "near_means_within_angstrom": 0.35}}, "in_the_top_angstrom_of_a_cell_of_the_bare_face": "1 Ca and 1 O", "area_angstrom2": 57.1, "film_principal_strains": [0.0005, 0.0005], "angle_as_laid_between_film_shortest_in_plane_bond_and_face_shortest_repeat_degrees": 26.6, "k_mesh": [4, 4, 1], "electron_barrier_with_HSE06_edges_eV": 2.68, "ceramic_HSE06_gap_on_its_mesh_eV": 5.31, "barrier_range_over_the_middle_atoms_eV": 0.4, "barrier_definition": "The bulk's HSE06 conduction edge, lined up on the electrostatic potential at the slab's middle atoms, less the slab's r²SCAN+rVV10 Fermi level. The range is the span of those atoms' line-ups. That span is between single sites of a thin, relaxed slab, and isn't the mean's error. In 173 test designs the innermost atoms alone moved the mean by at most about 0.25 eV.", "bulk_HSE06_and_r2SCAN_edges_seconds_on_16_CPUs": 8, "structure_relaxed_by_PET_MAD": {"cell_angstrom": [[3.38, 6.76, 0.0], [-6.76, 3.38, 0.0], [0.0, 0.0, 26.261]], "elements": ["Ca", "Ca", "Ca", "Ca", "Ca", "O", "O", "O", "O", "O", "Ca", "Ca", "Ca", "Ca", "Ca", "O", "O", "O", "O", "O", "Ca", "Ca", "Ca", "Ca", "Ca", "O", "O", "O", "O", "O", "Ca", "Ca", "Ca", "Ca", "Ca", "O", "O", "O", "O", "O", "Cu", "Cu", "Cu", "Cu", "Cu", "Cu", "Cu", "Cu", "Cu", "Cu", "Cu", "Cu", "Cu", "Cu", "Cu", "Cu", "Cu", "Cu", "Cu", "Cu", "Cu", "Cu", "Cu", "Cu", "Cu", "Cu", "Cu", "Cu", "Cu", "Cu", "Cu", "Cu", "Cu", "Cu", "Cu", "Cu"], "positions_angstrom": [[-1.69, 5.069, 5.5], [-1.69, 8.449, 5.5], [-5.07, 5.069, 5.5], [1.69, 5.069, 5.5], [-1.69, 1.689, 5.5], [-3.38, 6.759, 5.522], [-3.38, 10.139, 5.522], [0.0, 3.379, 5.522], [-0.0, 6.759, 5.522], [-3.38, 3.379, 5.522], [-3.38, 3.38, 7.859], [-3.38, 6.76, 7.859], [0.0, 0.0, 7.859], [-0.0, 3.38, 7.859], [-0.0, 6.76, 7.859], [-1.69, 5.07, 7.859], [-1.69, 8.45, 7.859], [-5.07, 5.07, 7.859], [1.69, 5.07, 7.859], [-1.69, 1.69, 7.859], [-1.69, 5.073, 10.284], [-1.691, 8.446, 10.261], [-5.067, 5.062, 10.28], [1.687, 5.065, 10.252], [-1.687, 1.69, 10.25], [-3.382, 6.728, 10.3], [3.396, 6.771, 10.269], [0.002, 3.378, 10.294], [-0.015, 6.748, 10.272], [-3.377, 3.409, 10.3], [-3.384, 3.311, 12.698], [-3.372, 6.818, 12.702], [-6.798, 3.366, 12.667], [-0.001, 3.376, 12.69], [0.041, 6.768, 12.672], [-1.684, 5.109, 12.813], [-1.694, 8.45, 12.562], [-5.061, 5.019, 12.816], [1.668, 5.059, 12.539], [-1.664, 1.696, 12.535], [-1.673, 5.308, 14.929], [0.689, 4.449, 15.43], [-3.773, 6.808, 15.542], [-2.892, 3.25, 15.532], [-0.6, 2.231, 15.436], [-5.029, 4.79, 14.915], [-0.57, 7.743, 15.462], [1.751, 6.711, 15.479], [-2.666, 9.054, 15.418], [-2.163, 7.249, 17.212], [0.021, 6.096, 17.15], [2.344, 5.063, 17.203], [-3.338, 5.022, 17.114], [-1.098, 3.926, 17.126], [1.193, 2.757, 17.131], [-4.486, 2.785, 17.214], [-2.221, 1.611, 17.207], [0.106, 0.567, 17.131], [-1.635, 5.586, 18.981], [0.619, 4.46, 18.981], [-3.888, 6.713, 18.981], [-2.761, 3.333, 18.981], [-0.508, 2.206, 18.981], [-5.014, 4.46, 18.981], [-0.508, 7.84, 18.981], [1.745, 6.713, 18.981], [-2.761, 8.966, 18.981], [-2.198, 7.276, 20.761], [0.055, 6.15, 20.761], [2.308, 5.023, 20.761], [-3.324, 5.023, 20.761], [-1.071, 3.896, 20.761], [1.182, 2.77, 20.761], [-4.451, 2.77, 20.761], [-2.198, 1.643, 20.761], [0.055, 0.517, 20.761]]}, "structure_relaxed_by_DFT": {"cell_angstrom": [[3.38, 6.76, 0.0], [-6.76, 3.38, 0.0], [0.0, 0.0, 26.261]], "elements": ["Ca", "Ca", "Ca", "Ca", "Ca", "O", "O", "O", "O", "O", "Ca", "Ca", "Ca", "Ca", "Ca", "O", "O", "O", "O", "O", "Ca", "Ca", "Ca", "Ca", "Ca", "O", "O", "O", "O", "O", "Ca", "Ca", "Ca", "Ca", "Ca", "O", "O", "O", "O", "O", "Cu", "Cu", "Cu", "Cu", "Cu", "Cu", "Cu", "Cu", "Cu", "Cu", "Cu", "Cu", "Cu", "Cu", "Cu", "Cu", "Cu", "Cu", "Cu", "Cu", "Cu", "Cu", "Cu", "Cu", "Cu", "Cu", "Cu", "Cu", "Cu", "Cu", "Cu", "Cu", "Cu", "Cu", "Cu", "Cu"], "positions_angstrom": [[-1.69, 5.069, 5.5], [-1.69, 8.449, 5.5], [-5.07, 5.069, 5.5], [1.69, 5.069, 5.5], [-1.69, 1.689, 5.5], [-3.38, 6.759, 5.522], [-3.38, 10.139, 5.522], [0.0, 3.379, 5.522], [0.0, 6.759, 5.522], [-3.38, 3.379, 5.522], [-3.38, 3.38, 7.859], [-3.38, 6.76, 7.859], [0.0, 0.0, 7.859], [0.0, 3.38, 7.859], [0.0, 6.76, 7.859], [-1.69, 5.07, 7.859], [-1.69, 8.45, 7.859], [-5.07, 5.07, 7.859], [1.69, 5.07, 7.859], [-1.69, 1.69, 7.859], [-1.685, 5.072, 10.272], [-1.687, 8.446, 10.252], [-5.067, 5.062, 10.271], [1.69, 5.066, 10.244], [-1.684, 1.687, 10.242], [-3.379, 6.727, 10.3], [3.397, 6.767, 10.268], [0.004, 3.377, 10.294], [-0.011, 6.746, 10.27], [-3.374, 3.406, 10.299], [-3.377, 3.316, 12.671], [-3.369, 6.813, 12.676], [-6.792, 3.359, 12.646], [0.005, 3.374, 12.67], [0.044, 6.771, 12.651], [-1.678, 5.111, 12.814], [-1.688, 8.446, 12.554], [-5.061, 5.012, 12.813], [1.671, 5.056, 12.536], [-1.659, 1.694, 12.531], [-1.658, 5.341, 14.919], [0.686, 4.449, 15.388], [-3.802, 6.795, 15.494], [-2.872, 3.268, 15.487], [-0.607, 2.228, 15.388], [-5.042, 4.751, 14.913], [-0.559, 7.782, 15.418], [1.744, 6.711, 15.423], [-2.701, 9.029, 15.396], [-2.172, 7.254, 17.14], [0.013, 6.11, 17.079], [2.328, 5.058, 17.15], [-3.334, 5.028, 17.065], [-1.091, 3.922, 17.081], [1.181, 2.755, 17.083], [-4.487, 2.797, 17.144], [-2.224, 1.616, 17.152], [0.091, 0.56, 17.073], [-1.639, 5.59, 18.903], [0.614, 4.463, 18.903], [-3.892, 6.716, 18.903], [-2.765, 3.336, 18.903], [-0.512, 2.21, 18.903], [-5.018, 4.463, 18.903], [-0.512, 7.843, 18.903], [1.741, 6.716, 18.903], [-2.765, 8.97, 18.903], [-2.202, 7.28, 20.684], [0.051, 6.153, 20.684], [2.304, 5.026, 20.684], [-3.329, 5.026, 20.684], [-1.075, 3.9, 20.684], [1.178, 2.773, 20.684], [-4.455, 2.773, 20.684], [-2.202, 1.647, 20.684], [0.051, 0.52, 20.684]]}, "run_times": ["search of a film's placings with PET-MAD (76 atoms): 45 s on 16 vCPUs (AMD EPYC).", "r²SCAN+rVV10 relaxation of a slab, 5 runs (36 to 76 atoms): 40 to 237 s each on 16 vCPUs (AMD EPYC).", "r²SCAN+rVV10 levels of a slab (76 atoms): 172 s on 16 vCPUs (Intel Xeon)."]}